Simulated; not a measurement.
{"formula": "YFeCo", "space_group": "Imma", "property": "orbital make-up of the electronic states", "method": {"name": "r²SCAN, with Löwdin's projections of the states", "program": "our DFT code", "known_error": "In our tests on 61 crystals, our DFT code and VASP agreed within 0.05 eV on a centre and 1 point on a share nine times in ten, but another choice of orbitals often changes a share by 10 to 60% of itself, and typically moves a centre by 0.1 eV, or by 0.3 for an early metal's d and 0.7 for a metal's p."}, "notes": ["Our DFT code projects the states on free atoms' orbitals, made orthogonal by Löwdin's method, and our own script averages over energy, so counts and shares are approximate.", "A shell's centre is the mean energy of the middle 80% of its filled states, over all its element's atoms, and its marks are the means around their 10% and 90% points. Its count includes its share of the bonds, so a formally empty shell has one too.", "Energies are from the Fermi level, and states are counted down to −12 eV, or −17 for Y 4d. A shell may have gaps between its marks, so its centre is a mean and needn't be a level. Weight in a distant band can pull a mark far out, and the centre too.", "Densities of states are of both spins, and are converged to about 5%, except beside narrow peaks and in dips. Those at the Fermi level are averaged over about 0.1 eV, so beside a steep edge they take in its tail.", "The rest of the states lies in shells that aren't named, such as most elements' outer s, or in no orbital, as between the atoms. Most metals' empty p shells aren't projected on, so their neighbours' counts and shares take in part of that weight.", "The d shell of Y is wide enough to take in part of the neighbours' states, so its weight in the filled states and at the Fermi level can be too high.", "The remaining notes are on the crystal's structure and ground state.", "r²SCAN puts the magnetic metals Cr, Fe and Co too low in energy beside many of their compounds, so one that has been made can seem unstable, most of all where that element is among its competing phases.", "r²SCAN can give a metal moments that are too large, or that the real one lacks, and can choose the wrong order."], "structure": {"cell": {"a": 5.228, "b": 5.254, "c": 7.041}, "sites": [["Y", "4e", 0, 0.25, 0.6293], ["Fe", "4c", 0.25, 0.25, 0.25], ["Co", "4a", 0, 0, 0]], "relaxed_in": "r²SCAN", "starting_structure": "a calculated one from the Materials Project"}, "values": {"filled_shells": {"Y 4d": {"electrons_per_atom": 2.4, "centre_eV": -2.22, "lower_mark_eV": -4.4, "upper_mark_eV": -0.6}, "Fe 3d": {"electrons_per_atom": 6.7, "centre_eV": -2.65, "lower_mark_eV": -4.1, "upper_mark_eV": -0.9}, "Co 3d": {"electrons_per_atom": 7.8, "centre_eV": -2.26, "lower_mark_eV": -3.7, "upper_mark_eV": -1.0}}, "states_at_the_fermi_level_per_eV_per_atom": 0.51, "mean_states_per_eV_per_atom_in_ranges_from_the_fermi_level": {"−1.5 to 0 eV": 1.15, "−0.3 to 0 eV": 0.46, "0 to 0.3 eV": 0.56, "0 to 1.5 eV": 1.01}, "shares_at_the_fermi_level_percent": {"Co 3d": 31, "Fe 3d": 29, "Y 4d": 22, "the rest": 18}, "states_at_the_fermi_level_per_eV_per_atom_of_its_element": {"Y 4d": 0.33, "Fe 3d": 0.44, "Co 3d": 0.46}}, "ground_state": {"method": "r²SCAN", "program": "our DFT code", "energy_above_hull_meV_per_atom": 72, "magnetic_order": "ferromagnetic"}, "notes_on_the_results": {"notes": ["Within 1.5 eV of the Fermi level the density of states, per eV and atom and averaged over about 0.1 eV, is highest (2.01) at −1.30 eV. It stays above half of that from −1.78 to −0.73 eV, which reaches beyond those 1.5 eV. Within 1.5 eV of the Fermi level it is lowest (0.44) at −0.15 eV."]}, "run_times": {"this_property": ["Our DFT code, r²SCAN single point with density of states (6 atoms, 10×10×10 k-mesh, 18×18×18 k-mesh for the density of states, spin-polarised): 76 s on 16 vCPUs (Intel Xeon)."]}}